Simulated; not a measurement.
{"formula": "ZrTaO4", "space_group": "P2_1/c", "property": "magnetic ground state among collinear orders", "method": {"name": "r²SCAN", "program": "dft", "known_error": "On oxides and halides that come out as metals without a U in our tests, it told rightly whether a magnet has a net moment or is an antiferromagnet in 25 of 44, and gave moments to 32 of 38 that have no magnetic order. Its competing phases and elements may have used one too. Put on one zero, their energies agreed within 0.13 meV per atom in nine of ten, but about one magnetic run in fifty ended in another state."}, "notes": ["The moments are spins alone, and a site's is that within a sphere whose radius is about 0.4 of its atom's shortest bond.", "The values with spin–orbit coupling rest on a further run, with no atom moved and the spins started along c. All the others leave it out.", "The polarisation is averaged over about 0.1 eV.", "Without a U, r²SCAN can turn an insulating oxide or halide with moments into a metal.", "r²SCAN can give a metal moments that are too large, or that the real one lacks, and can choose the wrong order."], "caution": "Some of these results are doubtful; see the notes after them.", "values": {"magnetic_order": "ferromagnetic", "kind_of_order_is_decided_in_this_method": false, "net_moment_μB_per_formula_unit": 0.54, "magnetisation_T": 0.084, "site_moments_μB": {"Zr": 0.07, "Ta": 0.16}, "spin_polarisation_at_fermi_level_percent": 33, "with_spin_orbit": {"net_spin_moment_μB_per_formula_unit": 0.24}, "without_it_on_the_same_k_points": {"net_spin_moment_μB_per_formula_unit": 0.19}, "list_of_orders": [{"order": "parallel spins", "energy_meV_per_magnetic_atom": 0}, {"order": "no moments", "energy_meV_per_magnetic_atom": 3.5}]}, "structure": {"cell": {"a": 5.774, "b": 4.85, "c": 5.79, "beta": 114.03}, "sites": [["Zr", "2a", 0, 0, 0], ["Ta", "2d", 0.5, 0, 0.5], ["O", "4e", 0.1616, 0.1907, 0.3621], ["O", "4e", 0.3631, 0.7092, 0.6654]], "relaxed_in": "r²SCAN", "starting_structure": "a calculated one from the Alexandria database"}, "ground_state": {"method": "r²SCAN", "program": "dft", "energy_above_hull_meV_per_atom": 117}, "notes_on_the_results": {"notes": ["By their coarse meshes of k-points, the list's energies can be several meV off.", "The magnetic order is undecided, since the lowest states are too close to rank with confidence. One of them has no moments, and the values are for another.", "No state is clearly lower than this one, of those found from nine collinear starts. The list's distances and energies, per Ta, are from rougher runs with fewer k-points, on the structure relaxed from parallel spins. With the two compared states relaxed and with the full k-points, the best other state lies 2.0 meV per Ta higher. One rougher run, whose opposed spins are slight within the atomic spheres, ended 0.5 meV per Ta below parallel spins, and isn't counted among the other states.", "Its states at the Fermi level have no value with spin–orbit coupling, since the ground state and the further runs with it and without it don't all have the same net moment, which may or may not be the coupling's doing."]}}